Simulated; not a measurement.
{"formula": "BaCo0.75Mg0.25F4", "space_group": "Cc", "property": "random alloy", "of": {"alloy": "BaCo1-xMgxF4", "x": 0.25}, "method": {"name": "r²SCAN+U (U = 2.3 eV on Co) on a special quasirandom cell of 96 atoms, at 0 K and without the entropy of mixing; the gap is HSE06's without spin–orbit coupling, from that cell's highest filled level to its lowest empty one", "program": "The DFT code, and icet 4.0 for the arrangement", "known_error": "In our tests on 44 magnetic insulators of 3d metals, HSE06 missed the measured gap, mostly an edge of absorption, by 0.7 eV on average, and was usually too wide."}, "notes": ["The gap is that of one small arrangement, whose outermost levels may lie on a few atoms, so it can differ in a larger cell.", "In our tests two codes' mixing energies differed by up to 1.3 meV per atom, which here would be 0.04 eV in the interaction parameter.", "r²SCAN+U can choose the wrong magnetic order for an end member, or give one to a crystal that really has none.", "The cell holds only 4 Mg atoms, so it is a rough stand-in for a random alloy.", "The distances are means over each shared site's 6 nearest atoms.", "The formation energy is relative to bcc Ba, Co's fitted energy, hcp Mg and F₂'s fitted energy."], "structure": {"cell": {"a": 4.18, "b": 14.532, "c": 5.86, "beta": 90.07}, "sites": [["Ba", "4a", 0, 0.1467, 0], [{"Co": 0.75, "Mg": 0.25}, "4a", 0.0023, 0.4126, 0.959], ["F", "4a", 0, 0.3335, 0.2332], ["F", "4a", 0.0021, 0.0782, 0.4503], ["F", "4a", 0.0056, 0.4723, 0.6427], ["F", "4a", 0.4983, 0.1993, 0.2607]], "relaxed_in": "r²SCAN+U", "starting_structure": "one between the relaxed BaCoF4 and BaMgF4, both begun in the structure of BaCoF4, which is a measured one from the Crystallography Open Database"}, "values": {"band_gap_eV": 5.13, "mixing_energy_meV_per_atom": 0.4, "interaction_parameter_eV_per_shared_site": 0.014, "formation_energy_eV_per_atom": -3.477, "net_spin_moment_μB_per_atom": 0.0, "mean_sizes_of_spin_moments_in_atomic_spheres_μB": {"Co": 2.61}, "density_g_per_cm3": 4.92, "volume_Å3_per_atom": 14.83, "volume_above_vegards_law_percent": 0.0, "mean_nearest_neighbour_distances_Å": {"Co–F": 2.05, "Mg–F": 2.0}}, "ground_state": {"method": "r²SCAN+U", "program": "dft", "energy_above_hull_meV_per_atom": 3}, "notes_on_the_results": {"notes": ["The cell's spins were started in the antiferromagnetic order that was found for BaCoF4, with its ions' orbitals filled as in the end members. No other start was tried, so a lower state may exist, and a real alloy's spins may be disordered. The mixing energy is taken from each end member's own lowest state, which for BaMgF4 has no moments.", "The search for the arrangement kept half of the Mg atoms on the sites of each direction of spin, as a random alloy has them on average.", "The structure is the supercell's average, in BaCoF4's symmetry, and the atoms lie up to 0.11 Å from its sites. A learned potential took the relaxation's first steps, and DFT finished it."]}, "run_times": {"this_property": ["r²SCAN+U single point, 10 runs: from 10 s (12 atoms, 48 k-points, light settings) to 52 s (12 atoms, 48 k-points, spin-polarised) on 4 vCPUs (Intel Xeon), summing to 6.1 min.", "r²SCAN+U single point, 8 runs (spin-polarised): from 9 s (24 atoms, 18 k-points, light settings) to 9.3 min (96 atoms, 32 k-points) on 16 vCPUs, summing to 11 min.", "r²SCAN+U search for the lowest filling of the orbitals, 3 runs (spin-polarised, light settings): from 32 s (24 atoms, 8 k-points) to 10 min (12 atoms, 36 k-points) on 4 vCPUs, summing to 17 min.", "r²SCAN+U relaxation (12 atoms, 48 k-points, spin-polarised, 6 steps): 38 s on 4 vCPUs (Intel Xeon).", "r²SCAN+U relaxation, 6 runs (spin-polarised): from 18 s (12 atoms, 48 k-points, 4 steps) to 14 min (96 atoms, 8 k-points, 6 steps) on 16 vCPUs, summing to 19 min.", "r²SCAN+U single point with band energies, 4 runs (spin-polarised): from 69 s (24 atoms, 120 k-points, bands at 46 k-points) to 23 min (96 atoms, 32 k-points, bands at 52 k-points) on 16 vCPUs, summing to 48 min.", "The learned potential PET-MAD, first guess at the structure, which DFT may not use (24 atoms): 13 s on 4 vCPUs (Intel Xeon).", "r²SCAN single point, 2 runs (24 atoms, 24 k-points, spin-polarised): 14 to 19 s each on 16 vCPUs.", "r²SCAN single point (12 atoms, 216 k-points): 41 s on 4 vCPUs (Intel Xeon).", "r²SCAN relaxation, 3 runs (24 atoms): from 8 s (18 k-points, 6 steps) to 17 s (120 k-points, 2 steps) on 16 vCPUs (AMD EPYC), summing to 35 s.", "r²SCAN single point with band energies, 2 runs (12 atoms, 216 k-points): 19 s (bands at 35 k-points) and 24 s (bands at 111 k-points) on 16 vCPUs (Intel Xeon).", "r²SCAN single point with band energies (12 atoms, 216 k-points, bands at 15 k-points): 19 s on 4 vCPUs (AMD EPYC).", "The learned potential PET-OMat, relaxations of the shaken end members, with the choice of their supercell (96 atoms): 44 s on 4 vCPUs (AMD EPYC).", "icet and the learned potential PET-OMat, search for a special quasirandom structure, and its relaxation to start DFT from, 2 runs (96 atoms): 92 s to 1.8 min each on 4 vCPUs (AMD EPYC).", "HSE06 single point with band energies (96 atoms, 4 k-points, bands at 2 k-points, spin-polarised): 24 min on 32 vCPUs (Intel Xeon).", "Together these used 36 vCPU-hours.", "Its runs, timed or not, include those on its pure end members."]}}